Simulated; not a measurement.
{"formula": "ZrTaOs", "space_group": "Imma", "property": "optical response and colour of a metal", "method": {"name": "r²SCAN", "program": "dft", "known_error": "In our tests on 21 metals, its reflectance near 633 nm missed the measured one by 4 percentage points in the median, but by 19 to 28 in copper, TiN and AuAl₂, and in an earlier test by 38 in VN."}, "notes": ["The spectrum is that of independent particles, without local fields or spin–orbit coupling. The free electrons' damping isn't calculated, but taken as 0.1 eV. The transitions between bands are smeared by 0.1 eV, and their lifetimes, which would smooth peaks and dips, are left out.", "A reflectance is a flat surface's at normal incidence, and the colour is that of its mirror reflection in daylight. They and ε are means over polarisations. The film is free-standing and has that mean ε, and the sunlight is AM1.5G. The sphere is far smaller than the wavelength, and a value for a range is a mean over photon energy.", "The lowest plasmon is taken as the first energy at which ε₁ rises through zero with an ε₂ under 2, or under 5 if that zero is sharp. The strongest peak of energy loss can lie far higher. Over 8 eV ε₁ often grazes zero, so the plasmon can be many eV wide, and another zero could have counted. Its energy hasn't been tested against measurement."], "structure": {"cell": {"a": 5.514, "b": 5.548, "c": 7.226}, "sites": [["Zr", "4e", 0, 0.25, 0.6348], ["Ta", "4c", 0.25, 0.25, 0.25], ["Os", "4a", 0, 0, 0]], "relaxed_in": "r²SCAN", "starting_structure": "a calculated one from the Alexandria database"}, "values": {"unscreened_plasma_energy_of_free_electrons_eV": 4.07, "least_unscreened_plasma_energy_over_polarisations_eV": 3.41, "polarisation_of_plasmon_and_onset": "along a", "lowest_plasmon_eV": 19.52, "interband_onset_eV": null, "reflectance_percent": {"450 nm": 54, "550 nm": 56, "633 nm": 56, "650 nm": 56}, "permittivity_at_633_nm": {"ε1": 4.5, "ε2": 27}, "interband_ε2": {"0.5 eV": 24, "0.75 eV": 34, "1 eV": 42, "1.25 eV": 38, "1.5 eV": 37, "2 eV": 26, "3 eV": 18, "5 eV": 13}, "colour_CIELAB": {"L*": 80, "a*": -2, "b*": 2, "C*": 3}, "sunlight_absorbed_by_an_opaque_piece_percent": 42, "daylight_through_a_10_nm_film_percent": 17, "width_of_hyperbolic_range_eV": 0.0, "absorption_of_a_small_sphere_in_water_um2_per_um3": {"400 to 700 nm": 11, "700 to 1350 nm": 3.6}, "mean_interband_ε2_from_800_to_2500_nm": 36}, "ground_state": {"method": "r²SCAN", "program": "dft", "energy_above_hull_meV_per_atom": 12, "magnetic_order": "none"}, "notes_on_the_results": {"notes": ["The free electrons' plasma energy is 4.07 eV (4.6 along a, 3.4 along b and 4.1 along c). The plasmon is given for light polarised along a, where the crystal conducts best. That polarisation's ε₁ first rises through zero at 0.70 eV, but with an ε₂ of 36 that is too damped to count as a plasmon. The lowest zero that is sharp, or has little loss, is the plasmon at 19.52 eV.", "Up to 8 eV, the mean ε₂ of the transitions between bands has a local peak of 41 at 1.0 eV. For light polarised along a, the ε₂ of the transitions between bands is already over 1 at 0.3 eV, the lowest energy that is looked at, so no onset is given. A clear window, in which it stays under 1 just above the plasmon, is looked for only where the plasmon lies under 5 eV.", "At 633 nm, by axis, ε is 6.0 + 22i along a, −0.56 + 21i along b and 8.0 + 36i along c. Depending on the polarisation, it reflects 52% along a, 55% along b and 60% along c, a contrast of 8 points.", "The absorption of a small sphere of it in water has no strong, clear peak between 0.5 and 5 eV, but rises to 38 μm² per μm³ by 5 eV. The sphere's plasmon needs ε₁ near −3.5 and a small ε₂.", "From 4.09 eV to 5.19 eV, ε₁ is negative for one polarisation and positive for another, and that is the widest of several such stretches. But to count as hyperbolic it has to be larger in size than ε₂ in both, and no such range is 0.05 eV wide. Within that stretch it comes nearest at 4.40 eV, where ε is −2.7 + 14i along a, 1.9 + 13i along b and −3.2 + 15i along c."]}, "run_times": {"this_property": ["r²SCAN single point with independent-particle optics (6 atoms, 8×8×8 k-mesh, 106 bands, k·p interpolation between the k-points): 1.9 min on 4 vCPUs (Intel Xeon)."]}}